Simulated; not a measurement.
{"formula": "RbBiGeS4", "space_group": "P2_1/c", "property": "an insulator's quasiparticle gap, as photoemission measures it", "method": {"name": "G₀W₀, starting from the crystal as relaxed in r²SCAN+rVV10", "program": "dft", "settings": {"start": "HSE06"}, "as_run": ["G₀W₀ from HSE06, by the DFT code, on the structure that r²SCAN+rVV10 relaxed in the DFT code, with the screening's full dependence on frequency and without spin–orbit coupling or phonons."], "by_quantity": ["band gap, least direct gap: G₀W₀ from HSE06"], "in_general": "One step of many-body perturbation theory corrects a starting functional's band edges for screened exchange and correlation. Excitons, phonons and spin–orbit coupling, which usually lower absorption edges, are left out. Started from r²SCAN it averaged 0.1 eV above 24 simple solids' measured gaps, and started from HSE06 0.3, scattering by 0.2. From r²SCAN, shallow filled d levels left gaps too narrow, by 1.4 eV in CuCl and 0.5 in ZnO, probably partly because our basis is incomplete. The DFT code calculates the quasiparticle levels. Our own scripts extrapolate them in plane waves and k-points, interpolate the corrections onto the crystal's denser bands, and for heavy atoms may estimate spin–orbit coupling from its effect in r²SCAN."}, "notes": ["G₀W₀ from HSE06, by the DFT code, on the structure that r²SCAN+rVV10 relaxed in the DFT code, with the screening's full dependence on frequency and without spin–orbit coupling or phonons."], "caution": "Some of these results are doubtful; see the notes after them.", "structure": {"cell": {"a": 6.57, "b": 6.784, "c": 17.804, "beta": 108.32}, "sites": [["Rb", "4e", 0.225, 0.2505, 0.466], ["Bi", "4e", 0.2626, 0.2052, 0.2205], ["Ge", "4e", 0.2936, 0.7306, 0.8413], ["S", "4e", 0.0859, 0.7527, 0.4167], ["S", "4e", 0.0858, 0.6734, 0.7174], ["S", "4e", 0.4735, 0.5124, 0.1355], ["S", "4e", 0.5025, 0.0037, 0.1445]], "relaxed_in": "r²SCAN+rVV10", "starting_structure": "a measured one from the Crystallography Open Database"}, "values": {"band_gap_by_G₀W₀_from_HSE06_in_eV": 3.13, "least_direct_gap_by_G₀W₀_from_HSE06_in_eV": 3.25, "excess_of_the_least_direct_gap_over_the_band_gap_by_G₀W₀_from_HSE06_in_eV": 0.12}, "notes_on_the_results": {"notes": ["Band gap by G₀W₀: 3.13 eV, indirect, from a point near k = (0.17, 0.23, −0.46) to the zone-boundary point k = (0.5, 0, 0). The least direct gap is 3.25 eV, at the zone-boundary point k = (0.5, 0, 0). Here k is in the reciprocal axes of the conventional cell.", "In HSE06, G₀W₀'s two edge states lie 2.61 eV apart. With bare exact exchange in place of HSE06's exchange and correlation they would lie 8.0 eV apart, so screening takes back 4.9 eV. The quasiparticles' weights Z are 0.77 at the top and 0.81 at the bottom.", "Convergence: 9 k-points, with the screening and the empty bands cut off at 100 eV, give an unconverged 3.07 eV. Extrapolating the mesh, from 4 and 9 points, changes that by −0.04 eV. Extrapolating the basis, by runs with harder PAW files and cutoffs of up to 260 eV on a coarser mesh, from r²SCAN, and by a remainder that is fitted to higher cutoffs in small cells, changes it by +0.10 eV. An edge lies between the mesh's points, where the correction is interpolated. The numerical error is about ±0.06 eV, mostly from the basis.", "Spin–orbit coupling narrows r²SCAN's gap by 0.38 eV."], "on_the_method": {"caveats": ["An edge lies between the mesh's points, where the correction is interpolated. The numerical error is about ±0.06 eV, mostly from the basis."], "uncertainty_of_the_calculation": {"band gap": "0.06 eV"}}}, "run_times": {"this_calculation": ["G₀W₀@HSE06 quasiparticle energies with their ground state (28 atoms, 4 k-points, 1,835 bands, 100 eV screening cutoff): 1.9 min on 16 vCPUs (Intel Xeon).", "G₀W₀@HSE06 quasiparticle energies with their ground state (28 atoms, 9 k-points, 1,835 bands, 100 eV screening cutoff): 80 s on 60 vCPUs (AMD EPYC).", "G₀W₀@r²SCAN quasiparticle energies with their ground state (28 atoms, 2 k-points, 1,835 bands, 100 eV screening cutoff): 55 s on 4 vCPUs (AMD EPYC).", "G₀W₀@r²SCAN quasiparticle energies with their ground state (28 atoms, 2 k-points, 1,981 bands, 105 eV screening cutoff): 69 s on 16 vCPUs (Intel Xeon).", "G₀W₀@r²SCAN quasiparticle energies with their ground state, 2 runs (28 atoms, 2 k-points): 77 s (3,766 bands, 165 eV screening cutoff) and 8.6 min (7,312 bands, 260 eV screening cutoff) on 60 vCPUs (AMD EPYC).", "r²SCAN+rVV10 single point with band energies (28 atoms, 12 k-points, bands at 4 k-points): 6 s on 16 vCPUs (AMD EPYC).", "r²SCAN single point (28 atoms, 12 k-points): 12 s on 4 vCPUs (AMD EPYC).", "r²SCAN single point (28 atoms, 60 k-points): 11 s on 16 vCPUs (AMD EPYC).", "r²SCAN single point with band energies, 3 runs (28 atoms, 12 k-points): from 12 s (bands at 15 k-points) to 27 s (bands at 58 k-points) on 16 vCPUs (Intel Xeon), summing to 54 s.", "r²SCAN single point with band energies (28 atoms, 12 k-points, bands at 2 k-points): 13 s on 4 vCPUs (AMD EPYC).", "r²SCAN+SOC single point with band energies (28 atoms, 12 k-points, with a search for the band edges over many further k-points): 37 s on 16 vCPUs (AMD EPYC).", "Together these used 13 vCPU-hours."]}}